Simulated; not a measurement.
{"formula": "KCu2Se2", "space_group": "I4/mmm", "property": "electron–phonon coupling and superconductivity", "method": {"name": "Harmonic phonons and their coupling to the electrons by linear response in r²SCAN, without spin–orbit coupling, and then the isotropic Eliashberg equations, with an assumed μ* of 0.13, the conventional value (arXiv:cond-mat/9604124), which we take at the phonons' root mean square energy", "program": "dft", "known_error": "In our tests on 39 superconductors it gave 0.3 to 5.5 times the measured transition temperature, and typically 1.3 times, on 20 its λ was typically 1.5 times the value inferred from experiment, and a few metals that hardly superconduct, or don't, got transitions of up to 12 K."}, "notes": ["The mesh of phonons stands for a supercell 11 Å wide. The electrons' smearing of 0.4 eV, with which the phonons were calculated, can hide a weak charge-density wave. For the sums over the Fermi surface, the phonons and their coupling were interpolated onto a much denser mesh.", "A transition temperature of zero means that none was found down to 0.1 K."], "values": {"electron_phonon_coupling_lambda": 0.24, "lambda_by_the_element_that_moves": {"K": 0.03, "Cu": 0.1, "Se": 0.12}, "three_lowest_branches_share_of_lambda_percent": 45, "most_strongly_coupled_share_of_the_zone_that_gives_half_of_lambda_percent": 32, "superconducting_temperature_K": 0.0, "superconducting_temperature_at_other_mu_star_K": {"0.10": 0, "0.16": 0}, "superconducting_temperature_anisotropic_K": 0.0, "sommerfeld_coefficient_with_phonon_enhancement_mJ_per_K2_per_mol_of_formula_units": 7.5, "states_of_both_spins_at_fermi_level_per_eV_per_atom": 0.51, "plasma_energy_eV": 2.6, "root_mean_square_fermi_speed_1e6_m_per_s": 0.33, "coupling_weighted_logarithmic_mean_phonon_energy_meV": 9.6, "coupling_weighted_root_mean_square_phonon_energy_meV": 13, "lambda_times_mean_square_phonon_energy_meV2": 43, "phonon_energy_below_which_half_of_lambda_lies_meV": 9.4, "highest_phonon_energy_meV": 25}, "structure": {"cell": {"a": 3.916, "c": 13.97}, "sites": [["K", "2a", 0, 0, 0], ["Cu", "4d", 0, 0.5, 0.25], ["Se", "4e", 0, 0, 0.3555]], "relaxed_in": "r²SCAN", "starting_structure": "a measured one from the Crystallography Open Database"}, "ground_state": {"method": "r²SCAN", "program": "dft", "energy_above_hull_meV_per_atom": 0, "magnetic_order": "none"}, "notes_on_the_results": {"notes": ["With an eighth of the points on the mesh for the Fermi surface, λ comes out 1% lower. The full mesh's density of states is within 3% of the converged one. The phonons' own mesh wasn't refined. At q = (0.5, 0, 0.5) in the reciprocal axes of the cell that is given, where a distortion would double the primitive cell, the phonons are merely interpolated, so an instability there could be missed.", "The remaining notes are on the crystal's structure and ground state.", "The crystal's relaxation began in space group Fmmm with 5 atoms in the primitive cell, and ended within 0.03 Å of the higher symmetry of space group I4/mmm."]}, "run_times": {"this_property": ["r²SCAN single point, 2 runs (5 atoms): 10 s (100 k-points) and 16 s (800 k-points) on 4 vCPUs (Intel Xeon).", "r²SCAN relaxation (5 atoms, 400 k-points, 2 steps): 9 s on 4 vCPUs (Intel Xeon).", "r²SCAN DFPT electron–phonon coupling with its ground state, Boltzmann resistivity and Eliashberg equations (5 atoms, 432 k-points, 16-point q-mesh, 8,192-point fine k- and q-mesh): 26 min on 60 vCPUs (Intel Xeon).", "Together these used 26 vCPU-hours."]}}